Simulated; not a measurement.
{"formula": "Ba2SrIr", "space_group": "Cmcm", "property": "electric field gradients and quadrupole couplings", "method": {"name": "r²SCAN+rVV10", "program": "dft", "known_error": "These runs use the DFT code's usual PAW data, as the ground state did."}, "notes": ["The gradients are for atoms at rest. Vzz is the tensor's principal value of largest size. A coupling is the size of eQVzz/h, for the isotope's tabulated quadrupole moment Q (Stone, IAEA, INDC(NDS)-0833, 2021).", "Spin–orbit coupling is left out, which can move the gradients at and beside Ir. In our tests it moved some heavy elements' by next to nothing, and Bi's in Bi₂Se₃ by over half.", "The gradients are those of the magnetic state, whose order, uneven filling of the orbitals or slight distortion can give a site a gradient or an asymmetry that the structure's symmetry forbids. Where it makes a site's atoms differ, the largest is given. An NQR line leaves out the hyperfine field of that order, which would split it."], "caution": "Some of these results are doubtful; see the notes after them.", "values": {"sites": {"Ba": {"Vzz_1e21_V_per_m2": 4.08, "asymmetry": 0.95, "isotope": "137Ba", "quadrupole_coupling_size_MHz": 23.3, "highest_NQR_line_MHz": 13.3}, "Sr": {"Vzz_1e21_V_per_m2": 5.86, "asymmetry": 0.36, "isotope": "87Sr", "quadrupole_coupling_size_MHz": 43.2, "highest_NQR_line_MHz": 7.13}, "Ir": {"Vzz_1e21_V_per_m2": -2.35, "asymmetry": 0.84, "Vzz_axis": "along c", "isotope": "191Ir", "quadrupole_coupling_size_MHz": 46.3, "highest_NQR_line_MHz": 25.8}}}, "structure": {"cell": {"a": 4.306, "b": 14.417, "c": 10.101}, "sites": [["Ba", "8f", 0, 0.1525, 0.0735], ["Sr", "4c", 0, 0.4069, 0.25], ["Ir", "4c", 0, 0.7604, 0.25]], "relaxed_in": "r²SCAN+rVV10", "starting_structure": "a calculated one from the Alexandria database"}, "ground_state": {"method": "r²SCAN+rVV10", "program": "dft", "energy_above_hull_meV_per_atom": 62, "magnetic_order": "ferromagnetic", "kind_of_order_is_decided_in_this_method": false}, "notes_on_the_results": {"notes": ["The gradient at Ir is less sure than the known error says.", "At Ba and Sr, a coarser mesh of k-points may change the gradient by up to a quarter, or by 0.04 × 10²¹ V/m² where it is small.", "Where the asymmetry is near 1, Vzz's sign and axis say little.", "The remaining notes are on the crystal's structure and ground state.", "Another structure of this formula, one from Alexandria in space group Immm, lies 32 meV per atom below the crystal.", "The magnetic order is undecided, since no order with opposed spins was tried. DFT often gives a metal weak moments that the real one lacks, so this one's may not be real."]}, "run_times": {"this_property": ["r²SCAN+rVV10 single point with electric field gradients (8 atoms, 1,280 k-points, spin-polarised): 5.1 min on 16 vCPUs (Intel Xeon).", "r²SCAN+rVV10 single point with electric field gradients on a coarser k-mesh as a check (8 atoms, 600 k-points, spin-polarised): 7.8 min on 4 vCPUs (Intel Xeon).", "Together these used 1.9 vCPU-hours."]}}